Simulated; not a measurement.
{"formula": "KMgF3", "space_group": "Pm-3m", "property": "relaxed structure and ground state", "method": {"name": "r²SCAN-L", "program": "VASP 6.6.1", "in_general": "The crystal is relaxed with density functional theory in VASP, a plane-wave PAW code, using r²SCAN-L, a meta-GGA functional that takes the density's Laplacian in place of the orbitals' kinetic energy, with spin. DFT starts from a learned potential's guess (PET-MAD or PET-OMat) where that lies near the starting structure, and from the starting structure too where the guess goes far. A few collinear magnetic orders are tried wherever a moment survives, and the relaxation keeps the starting symmetry unless such an order lowers it. All this is at 0 K, for perfectly ordered crystals, without zero-point energy, spin–orbit coupling, a Hubbard U or long-range dispersion forces. VASP gives the energies, forces and stresses, and our own optimiser moves the atoms and the cell, with the stress corrected for the finite cutoff. With moments it converges badly in VASP at these settings. In our tests on 16 small magnets a tenth of its runs failed, and only four crystals had a result after four or more hours on 16 CPUs. Four elements that it doesn't take here converged in it to energies that seem too low by over 0.1 eV per atom, and a compound could do the same.", "caveats": ["In our tests this functional took one or more elements, which it isn't run on, to energies that seem too low by over 0.1 eV per atom. A compound could do the same."]}, "values": {"volume_Å3_per_atom": 12.59, "density_g_per_cm3": 3.18, "formation_energy_eV_per_atom": -3.435, "band_gap_eV": 7.8, "least_direct_gap_eV": 8.12, "magnetic_order": "none"}, "structure": {"cell": {"a": 3.978}, "sites": [["K", "1a", 0, 0, 0], ["Mg", "1b", 0.5, 0.5, 0.5], ["F", "3c", 0, 0.5, 0.5]], "relaxed_in": "r²SCAN-L", "starting_structure": "a measured one from the Crystallography Open Database", "before_relaxation": {"space_group": "Pm-3m", "cell": {"a": 3.99}, "sites": [["K", "1a", 0, 0, 0], ["Mg", "1b", 0.5, 0.5, 0.5], ["F", "3c", 0, 0.5, 0.5]]}}, "measured": ["Measured at an unlisted temperature: a = 3.990 Å (Chakhmouradian et al., Physics and Chemistry of Minerals, 2001; COD 9006966). The relaxed volume is 0.9% smaller."], "notes_on_the_results": {"notes": ["Relaxed KMgF₃: space group Pm-3m, 5 atoms in the primitive cell, 12.59 Å³ per atom, 3.18 g/cm³", "Neighbours: K has 12 F at 2.81 Å [KF₁₂ cuboctahedron]. Mg has 6 F at 1.99 Å [MgF₆ octahedron]. F has 2 Mg at 1.99 Å (180° apart) and 4 K at 2.81 Å. The shortest K–Mg distance is 3.44 Å, K–K 3.98 Å and Mg–Mg 3.98 Å.", "Formation energy: −3.435 eV per atom, from bcc K (space group Im-3m), hcp Mg (space group P6_3/mmc) and F₂ molecules.", "Magnetism: no moments survive from a start with parallel spins.", "Band gap (r²SCAN-L): 7.80 eV, indirect, from R to Γ. The least direct gap is 8.12 eV, at Γ."]}, "run_times": {"this_calculation": ["VASP, r²SCAN-L single point, 2 runs (5 atoms): 25 s (5×5×5 k-mesh, spin-polarised, light settings) and 34 s (500 k-points) on 4 vCPUs (Intel Xeon).", "The learned potential PET-OMat, finite-difference Hessian to precondition DFT's relaxation (5 atoms): 7 s on 4 vCPUs (Intel Xeon).", "VASP, r²SCAN-L relaxation (5 atoms, 5×5×5 k-mesh, 3 steps): 54 s on 4 vCPUs (Intel Xeon).", "VASP, r²SCAN-L single point with band energies (5 atoms, 128 k-points, bands at 49 k-points): 58 s on 4 vCPUs (Intel Xeon).", "Together these used 12 vCPU-minutes."]}}